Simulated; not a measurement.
{"formula": "Ta2Se2S", "space_group": "P2_1/m", "property": "optical response and colour of a metal", "method": {"name": "r²SCAN", "program": "dft", "known_error": "In our tests on 21 metals, its reflectance near 633 nm missed the measured one by 4 percentage points in the median, but by 19 to 28 in copper, TiN and AuAl₂, and in an earlier test by 38 in VN."}, "notes": ["The spectrum is that of independent particles, without local fields or spin–orbit coupling. The free electrons' damping isn't calculated, but taken as 0.1 eV. The transitions between bands are smeared by 0.1 eV, and their lifetimes, which would smooth peaks and dips, are left out.", "A reflectance is a flat surface's at normal incidence, and the colour is that of its mirror reflection in daylight. They and ε are means over polarisations. The film is free-standing and has that mean ε, and the sunlight is AM1.5G. The sphere is far smaller than the wavelength, and a value for a range is a mean over photon energy. The dip is the lowest clear local minimum from 390 to 750 nm, and its place is only rough.", "The lowest plasmon is taken as the first energy at which ε₁ rises through zero with an ε₂ under 2, or under 5 if that zero is sharp. The strongest peak of energy loss can lie far higher. Over 8 eV ε₁ often grazes zero, so the plasmon can be many eV wide, and another zero could have counted. Its energy hasn't been tested against measurement."], "structure": {"cell": {"a": 6.478, "b": 3.42, "c": 9.129, "beta": 105.03}, "sites": [["Ta", "2e", 0.1193, 0.25, 0.1363], ["Ta", "2e", 0.3277, 0.25, 0.5086], ["Se", "2e", 0.7244, 0.25, 0.013], ["Se", "2e", 0.9708, 0.25, 0.657], ["S", "2e", 0.5116, 0.25, 0.3054]], "relaxed_in": "r²SCAN", "starting_structure": "a calculated one, made by putting other elements into a structure from the Materials Project or the Crystallography Open Database and relaxing it with the learned potential PET-OMat"}, "values": {"unscreened_plasma_energy_of_free_electrons_eV": 2.06, "least_unscreened_plasma_energy_over_polarisations_eV": 1.19, "polarisation_of_plasmon_and_onset": "in the direction in which the crystal conducts best", "lowest_plasmon_eV": 21.72, "interband_onset_eV": null, "reflectance_percent": {"450 nm": 35, "550 nm": 36, "633 nm": 34, "650 nm": 33}, "permittivity_at_633_nm": {"ε1": 9.5, "ε2": 7.0}, "dip_in_reflectance": {"wavelength_nm": 700, "reflectance_percent": 31}, "interband_ε2": {"0.5 eV": 34, "0.75 eV": 23, "1 eV": 18, "1.25 eV": 11, "1.5 eV": 7.9, "2 eV": 7.3, "3 eV": 9.4, "5 eV": 9.5}, "colour_CIELAB": {"L*": 67, "a*": -1, "b*": 0, "C*": 1}, "sunlight_absorbed_by_an_opaque_piece_percent": 60, "daylight_through_a_10_nm_film_percent": 42, "width_of_hyperbolic_range_eV": 0.0, "absorption_of_a_small_sphere_in_water_um2_per_um3": {"400 to 700 nm": 11, "700 to 1350 nm": 7.3}, "mean_interband_ε2_from_800_to_2500_nm": 17}, "ground_state": {"method": "r²SCAN", "program": "dft", "energy_above_hull_meV_per_atom": 19, "magnetic_order": "none"}, "notes_on_the_results": {"notes": ["The free electrons' plasma energy is 2.06 eV (2.8 along b, 1.9 at 43° from c and 1.2 at 28° from a). The plasmon is given for light polarised in the direction in which the crystal conducts best. That polarisation's ε₁ first rises through zero at 1.67 eV, but with an ε₂ of 7.5 that is too damped to count as a plasmon. The lowest zero that is sharp, or has little loss, is the plasmon at 21.72 eV.", "Up to 8 eV, the mean ε₂ of the transitions between bands has a local peak of 10 at 5.6 eV. For light polarised in the direction in which the crystal conducts best, the ε₂ of the transitions between bands is already over 1 at 0.3 eV, the lowest energy that is looked at, so no onset is given. A clear window, in which it stays under 1 just above the plasmon, is looked for only where the plasmon lies under 5 eV.", "Between 0.5 and 5 eV, a small sphere of it in water absorbs with its most prominent peak at 1.64 eV, where its cross-section for each volume is 11 μm² per μm³ and ε is −0.77 + 8.1i for the polarisation that absorbs most. By 5 eV that cross-section has risen further, to 32. The sphere's plasmon needs ε₁ near −3.5 and a small ε₂.", "From 0.3 eV, the lowest energy that is looked at, to 1.67 eV, ε₁ is negative for one polarisation and positive for another, and that is the widest of several such stretches. But to count as hyperbolic it has to be larger in size than ε₂ in both, and no such range is 0.05 eV wide. Within that stretch it comes nearest at 1.00 eV, where ε is −12 + 22i along b and 9.7 + 10i at 25° from c."]}, "run_times": {"this_property": ["r²SCAN single point with independent-particle optics (10 atoms, 320 k-points, 160-point k-mesh for the optics, 142 bands, k·p interpolation between the k-points): 32 s on 16 vCPUs (AMD EPYC)."]}}